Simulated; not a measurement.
{"formula": "MnPtZn2", "space_group": "Pmmn", "property": "relaxed structure and formation energy", "method": {"name": "r²SCAN", "program": "our DFT code", "known_error": "On magnetic metals in our tests, it missed measured formation enthalpies by 0.08 eV per atom and volumes by 2% on average. Its competing phases and elements may have used one too. Put on one zero, their energies agreed within 0.13 meV per atom in nine of ten, but about one magnetic run in fifty ended in another state."}, "notes": ["A learned potential took the relaxation's first steps, and DFT finished it. No distortion of lower symmetry was looked for, except any that an order of spins or orbitals brings, so the crystal may be unstable against one.", "The values with spin–orbit coupling rest on a further run, with no atom moved and the spins started along c. All the others leave it out. In our tests on six compounds, our DFT code and VASP differed by 0.01 eV per atom on average in the coupling's effect on the formation energy.", "The hull is built from a list of measured and predicted phases of these elements, in the same method. Most of those were relaxed by a learned potential and then loosely by DFT, which in a few left the potential's cell as it was.", "In our tests the cohesive energies of 22 transition metals missed by 0.4 eV per atom on average, and a compound carries its elements' errors in proportion.", "The states at the Fermi level are averaged over about 0.1 eV.", "The formation energy is relative to antiferromagnetic δ-Mn (lower in r²SCAN than its usual form), fcc Pt and hcp Zn.", "r²SCAN can give a metal moments that are too large, or that the real one lacks, and can choose the wrong order."], "caution": "Some of these results are doubtful; see the notes after them.", "values": {"formation_energy_eV_per_atom": -0.493, "energy_above_hull_meV_per_atom": 0, "cohesive_energy_eV_per_atom": 3.46, "band_gap_eV": 0.0, "states_at_fermi_level_per_eV_per_atom": 0.28, "unenhanced_sommerfeld_coefficient_mJ_per_K2_per_mol_of_atoms": 0.66, "density_g_per_cm3": 11.14, "volume_Å3_per_atom": 14.19, "magnetic_order": "antiferromagnetic", "kind_of_order_is_decided_in_this_method": true, "net_moment_μB_per_formula_unit": 0.0, "formation_energy_with_spin_orbit_eV_per_atom": -0.481, "band_gap_with_spin_orbit_eV": 0.0, "states_at_fermi_level_with_spin_orbit_per_eV_per_atom": 0.29, "dimensions_of_bonding": 3, "is_polar": false, "nearest_neighbours_Å": {"Mn–Zn": 2.65, "Pt–Zn": 2.66}, "neighbours": {"Mn": "8 Zn (2 at 2.65, 4 at 2.72 and 2 at 2.78 Å) and 4 Pt (2 at 2.72 and 2 at 2.76 Å) [anticuboctahedron]", "Pt": "8 Zn (2 at 2.66, 4 at 2.70 and 2 at 2.73 Å) and 4 Mn (2 at 2.72 and 2 at 2.76 Å) [anticuboctahedron]", "Zn": "4 Mn (1 at 2.65, 2 at 2.72 and 1 at 2.78 Å), 4 Pt (1 at 2.66, 2 at 2.70 and 1 at 2.73 Å) and 4 Zn (1 at 2.72, 2 at 2.74 and 1 at 2.79 Å) [anticuboctahedron]"}, "shortest_distances_of_other_pairs_Å": {"Mn–Mn": 3.82, "Pt–Pt": 3.92}, "lowest_mixture_of_other_formulas": [{"formula": "PtZn3", "space_group": "I4/mmm", "share_of_atoms": 0.667, "formation_energy_eV_per_atom": -0.441, "structure_is_from": "the Materials Project"}, {"formula": "Mn3Pt", "space_group": "I4/mmm", "share_of_atoms": 0.333, "formation_energy_eV_per_atom": -0.479, "structure_is_by_analogy": true}], "energy_above_that_mixture_meV_per_atom": -39}, "structure": {"origin_choice": 2, "cell": {"a": 4.429, "b": 5.505, "c": 4.656}, "sites": [["Mn", "2a", 0.25, 0.25, 0.1568], ["Pt", "2b", 0.25, 0.75, 0.1821], ["Zn", "4e", 0.25, 0.5033, 0.673]], "relaxed_in": "r²SCAN", "before_relaxation": {"source": "a calculated one from the Open Quantum Materials Database", "space_group": "Pmmn", "origin_choice": 2, "cell": {"a": 4.442, "b": 5.548, "c": 4.633}, "sites": [["Mn", "2a", 0.25, 0.25, 0.1611], ["Pt", "2b", 0.25, 0.75, 0.1813], ["Zn", "4e", 0.25, 0.5029, 0.6769]]}}, "notes_on_the_results": {"notes": ["Learned potentials relaxed some other structures of this formula and put them higher, and DFT didn't calculate them, so one may still be lower. The nearest is in space group Fm-3m, and is estimated to lie about 40 meV per atom higher.", "The relaxed crystal is itself among the listed phases, one from OQMD.", "A non-collinear magnetic order, of which none was calculated, is likely to be lower.", "In its magnetic order, a distortion strains the crystal by up to 0.5% and shifts atoms by up to 0.05 Å, which is averaged out in the structure that is given."]}, "run_times": {"relaxation_and_ground_state": ["The learned potential PET-OMat, first guess at the structure, which DFT may not use (8 atoms): 9 s on 4 vCPUs (AMD EPYC).", "Our DFT code, r²SCAN single point, 15 runs (spin-polarised): from 12 s (8 atoms, 360 k-points, light settings) to 68 s (16 atoms, 216 k-points, light settings) on 4 vCPUs, summing to 6.7 min.", "Our DFT code, r²SCAN single point (16 atoms, 384 k-points, spin-polarised): 4 s on one H100 GPU.", "Our DFT code, r²SCAN relaxation (8 atoms, 336 k-points, spin-polarised, 4 steps): 20 s on 4 vCPUs (AMD EPYC 9R45).", "Our DFT code, r²SCAN relaxation, 2 runs (spin-polarised): 4 s (8 atoms, 784 k-points, 4 steps) and 5 s (16 atoms, 384 k-points, 5 steps) on one H100 GPU.", "Our DFT code, r²SCAN relaxation, 2 runs (16 atoms, spin-polarised): 43 s (168 k-points, 5 steps) and 1.7 min (6×6×6 k-mesh, 6 steps) on 16 vCPUs (Intel Xeon).", "Our DFT code, r²SCAN single point with band energies (16 atoms, 384 k-points, bands at 295 k-points, spin-polarised): 35 s on 16 vCPUs (AMD EPYC).", "Our DFT code, r²SCAN single point with density of states (16 atoms, 96 k-points, 768-point k-mesh for the density of states, spin-polarised): 69 s on 4 vCPUs (Intel Xeon 6975P-C).", "Our DFT code, r²SCAN+SOC single point with density of states (16 atoms, 96 k-points, 768-point k-mesh for the density of states): 14 min on 16 vCPUs (Intel Xeon).", "Together these used 5.1 vCPU-hours and 12 s of an H100."]}}